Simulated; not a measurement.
{"formula": "Pt2AgZn", "space_group": "R-3m", "property": "electric field gradients and quadrupole couplings", "method": {"name": "r²SCAN", "program": "dft", "known_error": "These runs use's own PAW data, which differ from the ground state's."}, "notes": ["The gradients are for atoms at rest. Vzz is the tensor's principal value of largest size. A coupling is the size of eQVzz/h, for the isotope's tabulated quadrupole moment Q (Stone, IAEA, INDC(NDS)-0833, 2021).", "Spin–orbit coupling is left out, which can move the gradients at and beside Pt. In our tests it moved some heavy elements' by next to nothing, and Bi's in Bi₂Se₃ by over half.", "We haven't compared a gradient at Pt with measurement, so the known error doesn't cover it."], "caution": "Some of these results are doubtful; see the notes after them.", "structure": {"cell": {"a": 2.824, "c": 26.533}, "sites": [["Pt", "6c", 0, 0, 0.2431], ["Ag", "3a", 0, 0, 0], ["Zn", "3b", 0, 0, 0.5]], "relaxed_in": "r²SCAN", "starting_structure": "a calculated one from the Alexandria database"}, "values": {"sites": {"Pt": {"Vzz_1e21_V_per_m2": 11.7, "asymmetry": 0.0, "Vzz_axis": "along c"}, "Ag": {"Vzz_1e21_V_per_m2": -5.07, "asymmetry": 0.0}, "Zn": {"Vzz_1e21_V_per_m2": -7.81, "asymmetry": 0.0, "isotope": "67Zn", "quadrupole_coupling_size_MHz": 23.0, "highest_NQR_line_MHz": 6.91}}}, "ground_state": {"method": "r²SCAN", "program": "dft", "energy_above_hull_meV_per_atom": 57, "magnetic_order": "none"}, "notes_on_the_results": {"notes": ["By Löwdin's projections in the DFT code, Pt's d orbitals hold 9.18 electrons, and dxy + dx²−y² − (dxz + dyz)/2 − dz² is −0.17, with z along the axis of Vzz. These counts move charge from anions to cations, so they compare only between sites with like neighbours, and to about 0.03 electron. A positive imbalance makes Vzz more positive, but uneven p orbitals, which aren't counted, often outweigh it.", "The gradient at Pt is what is left of large parts that cancel.", "At Ag and Zn, a coarser mesh of k-points may change the gradient by up to a quarter, or by 0.04 × 10²¹ V/m² where it is small."]}, "run_times": {"this_property": ["r²SCAN single point with electric field gradients (4 atoms, 21,296 k-points): 3.0 min on 4 vCPUs (Intel Xeon).", "r²SCAN single point with electric field gradients on a coarser k-mesh as a check (4 atoms, 8,192 k-points): 25 s on 4 vCPUs (Intel Xeon).", "r²SCAN single point (4 atoms, 3,456 k-points): 22 s on 4 vCPUs (AMD EPYC).", "Together these used 15 vCPU-minutes."]}}